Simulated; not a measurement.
{"formula": "CaNiRhP2", "space_group": "I4/mmm", "property": "orbital make-up of the electronic states", "method": {"name": "r²SCAN, with Löwdin's projections of the states", "program": "our DFT code", "known_error": "In our tests on 61 crystals, our DFT code and VASP agreed within 0.05 eV on a centre and 1 point on a share nine times in ten, but another choice of orbitals often changes a share by 10 to 60% of itself, and typically moves a centre by 0.1 eV, or by 0.3 for an early metal's d and 0.7 for a metal's p."}, "notes": ["Our DFT code projects the states on free atoms' orbitals, made orthogonal by Löwdin's method, and our own script averages over energy, so counts and shares are approximate.", "A shell's centre is the mean energy of the middle 80% of its filled states, over all its element's atoms, and its marks are the means around their 10% and 90% points. Its count includes its share of the bonds, so a formally empty shell has one too.", "Energies are from the Fermi level, and states are counted down to −12 eV, or −17 for P 3p. A shell may have gaps between its marks, so its centre is a mean and needn't be a level. Weight in a distant band can pull a mark far out, and the centre too.", "Densities of states are of both spins, and are converged to about 5%, except beside narrow peaks and in dips. Those at the Fermi level are averaged over about 0.1 eV, so beside a steep edge they take in its tail.", "The rest of the states lies in shells that aren't named, such as most elements' outer s, or in no orbital, as between the atoms. Most metals' empty p shells aren't projected on, so their neighbours' counts and shares take in part of that weight.", "The empty d shell of Ca is projected on for the shares, and not for the counts.", "The d shell of Ca is wide enough to take in part of the neighbours' states, so its weight at the Fermi level can be too high."], "structure": {"cell": {"a": 4.009, "c": 18.704}, "sites": [["Ca", "4e", 0, 0, 0.1273], ["Ni", "4e", 0, 0, 0.3055], ["Rh", "4c", 0, 0.5, 0], ["P", "4d", 0, 0.5, 0.25], ["P", "4e", 0, 0, 0.4257]], "relaxed_in": "r²SCAN", "starting_structure": "a calculated one, made by putting other elements into a structure from the Materials Project or the Crystallography Open Database and relaxing it with the learned potential PET-OMat"}, "values": {"filled_shells": {"Ni 3d": {"electrons_per_atom": 8.8, "centre_eV": -2.79, "lower_mark_eV": -4.9, "upper_mark_eV": -1.3}, "Rh 4d": {"electrons_per_atom": 8.3, "centre_eV": -2.89, "lower_mark_eV": -5.4, "upper_mark_eV": -1.1}, "P 3p": {"electrons_per_atom": 3.9, "centre_eV": -4.42, "lower_mark_eV": -7.1, "upper_mark_eV": -1.1}}, "states_at_the_fermi_level_per_eV_per_atom": 0.25, "mean_states_per_eV_per_atom_in_ranges_from_the_fermi_level": {"−1.5 to 0 eV": 0.53, "−0.3 to 0 eV": 0.26, "0 to 0.3 eV": 0.37, "0 to 1.5 eV": 0.34}, "shares_at_the_fermi_level_percent": {"P 3p": 32, "Ni 3d": 23, "Rh 4d": 23, "Ca 3d": 10, "the rest": 13}, "states_at_the_fermi_level_per_eV_per_atom_of_its_element": {"Ca 3d": 0.12, "Ni 3d": 0.29, "Rh 4d": 0.28, "P 3p": 0.2}}, "ground_state": {"method": "r²SCAN", "program": "our DFT code", "energy_above_hull_meV_per_atom": 49, "magnetic_order": "none"}, "notes_on_the_results": {"notes": ["Within 1.5 eV of the Fermi level the density of states, per eV and atom and averaged over about 0.1 eV, is highest (0.93) at the lower end of that range. Within 1.5 eV of the Fermi level it is lowest (0.18) at +1.40 eV."]}, "run_times": {"this_property": ["Our DFT code, r²SCAN single point with density of states, 2 runs (10 atoms, 9×9×9 k-mesh, 17×17×17 k-mesh for the density of states): 23 to 27 s each on 16 vCPUs.", "Of these, the runs added for the analysis of the shells (methods run: r²SCAN) used 6.1 vCPU-minutes.", "Of these, the runs added for the analysis of the Fermi level (methods run: r²SCAN) used 7.2 vCPU-minutes.", "A calculation may also rest on runs that weren't added for it."]}}